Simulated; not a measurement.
{"what": "Modifying a surface, as before an etch: added H, on bare Nb(110)", "coverage": "4 H atoms in the cell, which is 4.3 per nm², or 1/3 for each (1×1) cell of the unreconstructed face", "series": "The coverage changes, through 1, 3, 4, 6, 9, 12, 18 and 24 in the cell.", "method": "Plane-wave PAW DFT in our DFT code, with a smooth cutoff centred on 570 eV, a shifted 3×4 mesh, a dipole correction, and Gaussian smearing of 0.2 eV, extrapolated to zero. Slabs and gases were relaxed in r²SCAN+rVV10. RPBE and rev-vdW-DF2 are single points on the r²SCAN+rVV10 structures and lattice, and of those only rev-vdW-DF2 has dispersion. The cell keeps the untreated lattice, so a modified layer can be strained. Energies have no zero-point, thermal or spin–orbit terms, and none is a barrier. Each slab's energy had a search for lower electronic states, spin-polarised ones included. Each gas is the lowest of a few shapes, in each functional's own lowest spin, which needn't be the measured ground state.", "starting_surface": "Nb₆₀, over 92.1 Å². The slab was cut from the bulk crystal, with 5 atomic layers. The lowest 2 are held at the bulk's places.", "search": "Basin hopping with short anneals, on the learned potentials PET-MAD-XS and PET-MAD-S (1.6), which have no spin, tried 7,848 structures, with the added atoms on the surface, in its bonds and beneath it. The lowest structures with other added elements were also tried here, first on a learned potential. The surface's own atoms could move, but none was added or lost. A structure didn't count if a molecule had come off (but for a hydride that hydrogen bonds hold), if two like added atoms had bonded, if one lay among the held atoms, or if it stood over 6 Å above the starting top. DFT calculated 16 of them and relaxed 16, with PET-MAD-S choosing the optimiser's steps. DFT ranked them without spin, apart from the few that had a search for lower states. The lowest in this cell needn't be the real surface's form, nor one that it can reach.", "known_errors": "This kind's check against measurements passed for structures, and missed for energies and levels. In r²SCAN+rVV10, 25 bond lengths of adatoms on metals, Si and Ge were off by a mean 1.3% (0.03 Å), and the commonest site was right in all 30 layers, though for I on Ni(100) the lowest structure was a rebuilt one, and not the measured overlayer. It overbound H, O, Cl and I on metals by a mean 12% of the bond to the free atom (0.41 eV in 14 cases, against a mark of 8%), and by 28% in the four with a halogen. On those 14, rev-vdW-DF2 erred by 12% and RPBE by 5%. They take the lowest calculated coverage, which can be below the measured one. In r²SCAN+rVV10, eight changes of a work function, ionisation energy or electron affinity were off by a mean 38% (0.51 eV, against a mark of 25%), and 11 of 12 measured signs were right. The largest error was 87% (2.6 eV), for O on diamond, where the search found a rebuilt layer that the real surface needn't have. Against nine measured enthalpies of reactions among main-group gases, the bare electronic energies were off by a mean 2% (0.16 eV) in r²SCAN+rVV10, 8% in RPBE, 5% in rev-vdW-DF2 and 2% in HSE06. Against four of tungsten's fluorides, which also lack spin–orbit coupling, r²SCAN+rVV10 overbound by a mean 7% (0.9 eV). Removal energies haven't been checked against measurements, and aren't etch rates. They can jump by several eV between coverages, with how well the hole heals. Of about 1,600 whose remaining atoms another calculation also reached, a fifth were over 10% lower with the rest in its lowest known form. RPBE's removal energies can be far below the others'. In one test each on Si, TiN and HfO₂, relaxing the slabs in RPBE at its own volume raised them by 1, 5 and 19% (up to 0.65 eV), which closed under a fifth of that difference. A second search, twice as hard and from another seed, ended over 0.05 eV a cell above or below the first in 3 of 78 plain overlayers, and in 33 of 76 rebuilt layers. Those 33 differed by a median 3% of the mean reaction energy (0.04 eV), and four by over 10%. On the same structures and one k-point, VASP differed from our DFT code by a mean 0.7% in both 173 reaction energies (0.01 eV) and 100 removal energies (0.03 eV).", "lowest_structure_in_r²SCAN+rVV10": "The added atoms lie on the surface, and break none of its back bonds.", "reaction_energies_eV (negative is downhill)": [{"reaction": "1/2 H₂(g) → H(surface)", "mean_from_the_starting_surface": {"r²SCAN+rVV10": -1.09, "RPBE": -0.83, "rev-vdW-DF2": -0.95}, "methods_on_its_sign": "they agree", "mean_from_3_to_4_in_the_cell": {"r²SCAN+rVV10": -1.09, "RPBE": -0.84, "rev-vdW-DF2": -0.95}}, {"reaction": "H(g) → H(surface)", "mean_from_the_starting_surface": {"r²SCAN+rVV10": -3.43, "RPBE": -3.12, "rev-vdW-DF2": -3.38}, "methods_on_its_sign": "they agree"}], "taking_off_an_atom": {"about": "The energy to take one atom of the surface into the gas, alone or with ligands from within 5 Å. PET-MAD-S ranked up to 12 unlike atoms that have enough within that reach, mostly with only their own and the nearest others, and DFT relaxed what the easiest of those left behind. That had no further search, so each value is an upper bound on its reaction's energy in this cell. A lone atom was taken from a modified site. Bonds and moves are net changes, since a like atom can drop into the hole. Only these products were tried.", "from_this_surface": [{"leaves_as": "Nb(g)", "its_unpaired_electrons_in_r²SCAN+rVV10": 5, "energy_eV": {"r²SCAN+rVV10": 8.1, "RPBE": 7.59, "rev-vdW-DF2": 8.65}, "methods_on_the_sign": "they agree", "bonds_cut": {"Nb–Nb": 6, "Nb–H": 1}, "net_bonds_gained_by_the_rest": {"Nb–H": 1}, "atoms_tried": 6, "largest_move_of_the_rest_Å": 1.15}], "from_the_starting_surface": [{"leaves_as": "Nb(g)", "its_unpaired_electrons_in_r²SCAN+rVV10": 5, "energy_eV": {"r²SCAN+rVV10": 8.08, "RPBE": 7.62, "rev-vdW-DF2": 8.63}, "methods_on_the_sign": "they agree", "bonds_cut": {"Nb–Nb": 6}, "atoms_tried": 2, "largest_move_of_the_rest_Å": 0.13}]}, "the_modified_layer": {"about": "All in r²SCAN+rVV10, as means over each group. For the surface's own atoms, two numbers are the values before and after the modification. Bonds are judged by distance. A back bond joins two of the starting surface's atoms, other than H and terminal groups, and counts as broken once it's 25% longer or another atom has gone into it. ICOHP (more negative for a stronger covalent bond, and not a bond energy) and the bond order ICOBI come from our DFT code's own, still provisional projection, and compare only between bonds of the same elements. Bader's charges are left out where their basins are in doubt. Löwdin's depend on the projection, and show only trends.", "added_atoms": [{"atoms": "4 H, bonded to 3 Nb", "height_over_those_Å": 1.04, "Bader_charge_e": -0.61, "Löwdin_charge_e": -0.24, "H–Nb": {"length_Å": 2.035, "ICOHP_eV": -1.66, "ICOBI": 0.25}}], "lowest_and_highest_added_atom_over_the_starting_top_Å": [1.07, 1.11], "mean_distance_to_the_nearest_like_added_atom_Å": {"H": 3.81}, "the_surface's_atoms": [{"atoms": "8 Nb, bonded to 1 H of the added atoms", "rise_Å": 0.02, "Bader_charge_e": [-0.1, 0.11], "change_of_Löwdin_charge_e": 0.09, "back_bonds_an_atom": {"before": 6.0, "kept": 6.0}, "kept_back_bonds": {"to": "Nb", "length_Å": [2.827, 2.834], "ICOHP_eV": [-2.13, -2.04], "ICOBI": [0.602, 0.573]}}, {"atoms": "2 Nb, bonded to 2 H of the added atoms", "rise_Å": 0.1, "Bader_charge_e": [-0.1, 0.32], "change_of_Löwdin_charge_e": 0.16, "back_bonds_an_atom": {"before": 6.0, "kept": 6.0}, "kept_back_bonds": {"to": "Nb", "length_Å": [2.827, 2.864], "ICOHP_eV": [-2.13, -1.92], "ICOBI": [0.602, 0.54]}}], "broken_back_bonds_in_the_cell": 0}, "levels_eV": {"work_function_before_and_after": {"r²SCAN+rVV10": [4.69, 4.55], "RPBE": [4.38, 4.29], "rev-vdW-DF2": [4.72, 4.64]}, "its_change": {"r²SCAN+rVV10": -0.14, "RPBE": -0.1, "rev-vdW-DF2": -0.08}}, "other_structures": {"others_that_r²SCAN+rVV10_relaxed_to_within_0.01_to_0.2_eV_a_cell": 10, "some_with_other_sites_or_bonds (which needn't be the next lowest)": [{"r²SCAN+rVV10_energy_above_this_one_eV_a_cell": 0.6, "added_atoms": "3 H bonded to 3 Nb; 1 H bonded to 4 Nb, with at least one of those over 0.6 Å above it. Broken bonds of the surface's own: 0."}]}, "structure": {"about": "Relaxed in r²SCAN+rVV10, in Cartesian Å, and without its 36 deepest atoms.", "cell": [[10.925, 0.0, 0.0], [-3.973, 8.427, 0.0], [0.0, 0.0, 29.0]], "added": ["H -3.69 7.83 12.33", "H 3.70 7.61 12.31", "H 2.70 1.99 12.31", "H -1.71 3.64 12.29"], "others": ["Nb 5.48 7.70 11.31", "Nb 1.50 0.68 11.31", "Nb 7.45 3.50 11.27", "Nb -0.49 4.91 11.27", "Nb 4.44 2.16 11.26", "Nb 2.46 6.38 11.26", "Nb -2.97 6.31 11.22", "Nb -0.98 2.08 11.22", "Nb 6.95 0.75 11.22", "Nb 1.95 3.54 11.22", "Nb 4.96 4.88 11.21", "Nb 0.03 7.71 11.21", "Nb -1.97 4.19 8.99", "Nb 2.98 1.42 8.99", "Nb 3.96 7.03 8.99", "Nb 6.46 5.61 8.99", "Nb -1.48 7.02 8.99", "Nb 8.46 1.39 8.98", "Nb 0.50 2.79 8.98", "Nb 3.45 4.24 8.98", "Nb 5.46 0.03 8.98", "Nb -3.96 8.40 8.96", "Nb 5.95 2.83 8.95", "Nb 0.98 5.63 8.95"]}, "run_times": ["r²SCAN+rVV10 relaxation of the starting surface in our DFT code, with other functionals' single points (60 atoms): 4,044 s on 16 vCPUs (Intel Xeon).", "r²SCAN+rVV10 relaxations of a gas in our DFT code, with other functionals' single points, 3 runs (1 to 2 atoms): 29 to 966 s each on 8 vCPUs (AMD EPYC).", "relaxations with the treatment undone, on the learned potential PET-MAD-S (1.6): 21 s on 32 vCPUs (AMD EPYC).", "r²SCAN+rVV10 relaxations of the surfaces that products leave behind, in our DFT code, with other functionals' single points, 2 runs (59 to 63 atoms): 915 to 1,070 s each on 32 vCPUs (AMD EPYC).", "basin hopping on the learned potentials PET-MAD-XS and PET-MAD-S (1.6), 2 runs (64 atoms): 375 to 585 s each on 16 vCPUs (AMD EPYC, Intel Xeon).", "r²SCAN+rVV10 relaxations of a coverage's candidates in our DFT code, with other functionals' single points (64 atoms): 4,311 s on 32 vCPUs (AMD EPYC).", "relaxations with a learned potential, and not DFT (64 atoms): 3 s on one shared H100."]}